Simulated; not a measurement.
{"formula": "Pt2Al3", "space_group": "P-3m1", "property": "relaxed structure and ground state", "method": {"name": "MS2", "program": "VASP 6.6.1", "in_general": "The crystal is relaxed with density functional theory in VASP, a plane-wave PAW code, using MS2, a meta-GGA functional, with spin. DFT starts from a learned potential's guess (PET-MAD or PET-OMat) where that lies near the starting structure, and from the starting structure too where the guess goes far. A few collinear magnetic orders are tried wherever a moment survives, and the relaxation keeps the starting symmetry unless such an order lowers it. All this is at 0 K, for perfectly ordered crystals, without zero-point energy, spin–orbit coupling, a Hubbard U or long-range dispersion forces. VASP gives the energies, forces and stresses, and our own optimiser moves the atoms and the cell, with the stress corrected for the finite cutoff. In our tests, runs on one structure settled in states up to 0.17 eV per atom apart, and volumes were up to 8% too small."}, "structure": {"cell": {"a": 4.204, "c": 5.175}, "sites": [["Pt", "2d", "1/3", "2/3", 0.1634], ["Al", "1a", 0, 0, 0], ["Al", "2d", "1/3", "2/3", 0.6468]], "relaxed_in": "MS2", "starting_structure": "a calculated one from the Materials Project", "before_relaxation": {"space_group": "P-3m1", "cell": {"a": 4.207, "c": 5.189}, "sites": [["Pt", "2d", "1/3", "2/3", 0.1661], ["Al", "1a", 0, 0, 0], ["Al", "2d", "1/3", "2/3", 0.6468]]}}, "values": {"volume_Å3_per_atom": 15.84, "density_g_per_cm3": 9.87, "formation_energy_eV_per_atom": -0.99, "band_gap_eV": 0.0, "magnetic_order": "none"}, "notes_on_the_results": {"notes": ["Relaxed Pt₂Al₃: space group P-3m1, 5 atoms in the primitive cell, 15.84 Å³ per atom, 9.87 g/cm³", "Neighbours: Pt has 8 Al at 2.50 to 2.67 Å and 3 Pt at 2.96 Å. Al1 has 6 Pt at 2.57 Å and 6 Al at 3.04 Å. Al2 has 5 Pt (1 at 2.50, 3 at 2.62 and 1 at 2.67 Å) and 6 Al (3 at 2.86 and 3 at 3.04 Å).", "Formation energy: −0.990 eV per atom, from fcc Pt (space group Fm-3m) and fcc Al (space group Fm-3m).", "Magnetism: no moments. No lower state came from starting with parallel spins.", "Band gap (MS2): none, so it is a metal. The density of states at the Fermi level, averaged over about 0.1 eV, is 0.18 per eV per atom."]}, "run_times": {"this_calculation": ["VASP, MS2 single point, 4 runs (5 atoms): from 27 s (288 k-points, light settings) to 99 s (800 k-points) on 4 vCPUs, summing to 4.0 min.", "The learned potential PET-OMat, finite-difference Hessian to precondition DFT's relaxation, 2 runs (5 atoms): 7 to 12 s each on 4 vCPUs.", "VASP, MS2 relaxation (5 atoms, 288 k-points, 3 steps): 3.0 min on 4 vCPUs (Intel Xeon).", "VASP, MS2 relaxation (5 atoms, 800 k-points, 3 steps): 3.1 min on 16 vCPUs (AMD EPYC).", "VASP, MS2 single point with band energies (5 atoms, 800 k-points, bands at 208 k-points): 1.8 min on 16 vCPUs (Intel Xeon).", "Together these used 1.8 vCPU-hours."]}}